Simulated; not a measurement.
{"formula": "Sr2OI2", "space_group": "Ibam", "property": "dielectric response", "method": {"name": "r²SCAN perturbation theory for the field, and r²SCAN+rVV10 finite displacements for the vibrations, at 0 K", "program": "dft", "known_error": "In our tests against measurements, in r²SCAN, electronic permittivities of main-group and closed-shell compounds were typically 4% too high (65 crystals), and static ones under 20 were 4% off (85, mostly measured at room temperature)."}, "notes": ["The indices and the reflectance, at normal incidence, hold well below the gap and above the vibrations, and the polarisability is by Clausius and Mossotti's relation. A single permittivity is a mean over directions, and the single index and the reflectance follow from the mean electronic permittivity. The principal indices are listed lowest first, and the birefringence is their spread.", "Tensors have x along a and y in the plane of a and b, and a Born tensor is that of the atom at its site's listed position, with a row for each direction of the field.", "The listed frequencies are harmonic, at Γ and transverse, with each degenerate set given once. Stability away from Γ wasn't calculated.", "The values leave out spin–orbit coupling.", "The remaining notes are on the crystal's structure and ground state.", "The gap in r²SCAN+rVV10 is typically 20 to 30% too narrow, by our tests.", "With spin–orbit coupling a gap in r²SCAN+rVV10 is usually too narrow, so it needn't be nearer the real one than the gap without."], "values": {"static_permittivity": 9.21, "electronic_permittivity": 3.72, "ionic_permittivity": 5.48, "refractive_index": 1.93, "principal_refractive_indices": [1.92, 1.923, 1.944], "birefringence": 0.024, "reflectance_below_the_gap": 0.101, "electronic_polarisability_Å3_per_formula_unit": 17.7, "static_permittivity_tensor": [[10.6, 0, 0], [0, 7.37, 0], [0, 0, 9.65]], "electronic_permittivity_tensor": [[3.69, 0, 0], [0, 3.7, 0], [0, 0, 3.78]], "born_charges_e": [{"site": "Sr", "mean": 2.54, "tensor": [[2.47, 0.33, 0], [0.34, 2.53, 0], [0, 0, 2.62]]}, {"site": "O", "mean": -2.58, "tensor": [[-2.62, 0, 0], [0, -2.2, 0], [0, 0, -2.91]]}, {"site": "I", "mean": -1.25, "tensor": [[-1.16, 0.01, 0], [0.03, -1.42, 0], [0, 0, -1.17]]}], "infrared_active_frequencies_cm-1": [50, 66, 67, 83, 90, 112, 124, 353, 362, 377], "permittivity_that_each_adds": [1.04, 0.16, 1.41, 0.89, 0.01, 0.74, 0.0, 0.55, 0.31, 0.38], "other_optical_frequencies_cm-1": [56, 59, 68, 69, 72, 81, 85, 88, 108, 109, 110, 162, 170, 197, 286, 314, 456], "highest_polar_longitudinal_frequency_cm-1": 433}, "structure": {"cell": {"a": 7.379, "b": 13.063, "c": 6.485}, "sites": [["Sr", "8j", 0.1719, 0.0902, 0], ["O", "4a", 0, 0, 0.25], ["I", "8j", 0.1513, 0.3493, 0]], "relaxed_in": "r²SCAN+rVV10", "starting_structure": "a measured one from the Crystallography Open Database"}, "ground_state": {"method": "r²SCAN+rVV10", "program": "dft", "energy_above_hull_meV_per_atom": 0, "magnetic_order": "none"}, "notes_on_the_results": {"notes": ["Of the 5.48 that the ions add to the mean permittivity, 1.41 comes from the vibration at 67 cm⁻¹ (kinetic energy 53% Sr and 43% I), 1.04 from that at 50 cm⁻¹ (72% I and 26% Sr) and 0.89 from that at 83 cm⁻¹ (66% I and 34% Sr). The polar vibrations' mean frequency, weighted by what each adds and taken over inverse squares, is 76 cm⁻¹.", "The lowest optical vibration's kinetic energy is 72% I and 26% Sr, and the highest one's 98% O.", "The structure's symmetry forbids piezoelectricity."]}, "run_times": {"this_property": ["r²SCAN+rVV10 finite-difference Γ-point phonons with their ground state (10 atoms, 32 k-points): 28 s on 16 vCPUs (AMD EPYC).", "r²SCAN DFPT permittivity and Born charges with their ground state (10 atoms, 32 k-points, further k-points of its own for the field's response): 10 s on 16 vCPUs (AMD EPYC).", "Together these used 10 vCPU-minutes."]}}